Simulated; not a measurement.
{"formula": "BaCrF6", "space_group": "C2/m", "property": "phonon spectrum", "method": {"name": "harmonic phonons by finite displacements in r²SCAN+U", "program": "Our DFT code for the forces and phonopy 4.13 for the interpolation, with our own scripts for the force constants and sums", "known_error": "In our tests of r²SCAN, 11 of 136 crystals with a measured structure had an imaginary mode, and in 7 crystals whose lowest mode was at 20i to 73i cm⁻¹, VASP's lay within 9 cm⁻¹ of it."}, "notes": ["The force constants are from frozen waves at 9 distinct wavevectors, on a superlattice that is at least 12 Å across.", "The LO–TO splitting is from Born charges and ε∞ found by perturbation theory in our DFT code with PBEsol+U, on the crystal as relaxed in PBEsol+U, with a U of 2.8 eV on Cr, so the longitudinal modes and the highest frequency are less sure than the rest.", "The optical frequencies at Γ are without the shift of the longitudinal modes.", "The zone's boundary is listed only where a wave doubles the cell.", "The dispersion's lines are in the reciprocal axes of the conventional cell, and run from Γ up to the wave that doubles the primitive cell. A point with * is interpolated, which is least sure for the lowest branches, and can make a real mode imaginary. At ζ = 0 the longitudinal modes have their shift for that direction.", "A negative frequency is an imaginary one.", "Wavevectors q are in the reciprocal axes of the conventional cell.", "The remaining notes are on the crystal's structure and ground state.", "In our tests on five chlorides and bromides, the gap in r²SCAN with a U was up to 1.5 eV too narrow. We have tested no fluoride, whose gap may be several eV too narrow.", "r²SCAN+U can choose the wrong magnetic order, or give one to a crystal that really has none.", "With a U, an order of the d orbitals can distort a crystal far more than it really does."], "caution": "Some of these results are doubtful; see the notes after them.", "values": {"has_imaginary_modes": true, "most_imaginary_frequency_cm-1": -33, "most_imaginary_at": "Γ", "highest_frequency_cm-1": 703, "optical_frequencies_at_gamma_cm-1": [-33, 101, 105, 123, 126, 138, 214, 221, 242, 289, 290, 290, 290, 320, 347, 448, 482, 558, 593, 598, 617], "highest_longitudinal_frequency_at_gamma_cm-1": 694, "frequencies_at_zone_boundary_cm-1": {"q = (1, 0, 0)": [54, 67, 73, 88, 99, 119, 128, 130, 131, 164, 208, 241, 262, 293, 303, 318, 320, 355, 459, 490, 552, 609, 624, 652], "q = (0, 0, 1/2)": [58, 73, 84, 88, 106, 106, 125, 133, 139, 190, 217, 247, 271, 293, 297, 311, 317, 361, 437, 478, 561, 603, 609, 703], "q = (1/2, 1/2, 1/2)": [58, 69, 79, 95, 96, 124, 128, 129, 138, 166, 212, 237, 268, 288, 296, 320, 324, 357, 437, 517, 567, 608, 616, 643], "q = (1/2, 1/2, 0)": [60, 78, 79, 81, 101, 104, 126, 132, 132, 191, 221, 245, 279, 289, 296, 306, 318, 358, 433, 472, 580, 595, 611, 694], "q = (1, 0, 1/2)": [80, 85, 96, 99, 104, 106, 122, 132, 137, 157, 208, 235, 267, 273, 311, 313, 314, 378, 478, 511, 565, 596, 608, 622]}, "dispersion_cm-1": {"(ζ, 0, 0)": {"ζ = 0": [-33, 0, 0, 0, 101, 106, 126, 138, 181, 214, 221, 242, 289, 290, 290, 290, 320, 350, 448, 482, 580, 598, 617, 673], "ζ = 1/4*": [20, 29, 37, 63, 98, 106, 121, 135, 168, 215, 217, 243, 282, 288, 294, 298, 317, 353, 441, 477, 583, 608, 616, 672], "ζ = 1/2*": [51, 64, 66, 90, 108, 109, 119, 128, 133, 199, 218, 244, 274, 290, 297, 309, 315, 358, 438, 468, 585, 613, 628, 661], "ζ = 3/4*": [65, 68, 86, 93, 94, 104, 124, 128, 131, 178, 213, 242, 265, 294, 300, 316, 317, 358, 461, 461, 573, 610, 637, 645], "ζ = 1": [54, 67, 73, 88, 99, 119, 128, 130, 131, 164, 208, 241, 262, 293, 303, 318, 320, 355, 459, 490, 552, 609, 624, 652]}, "(0, ζ, 0)": {"ζ = 0": [-33, 0, 0, 0, 105, 123, 126, 138, 154, 214, 223, 243, 289, 290, 290, 296, 320, 347, 448, 482, 558, 593, 617, 690], "ζ = 1/4*": [17, 29, 32, 50, 98, 123, 128, 130, 151, 213, 214, 243, 281, 290, 295, 300, 321, 349, 452, 474, 558, 598, 615, 687], "ζ = 1/2*": [37, 49, 76, 87, 88, 113, 120, 132, 142, 194, 211, 242, 272, 295, 295, 307, 324, 352, 462, 464, 557, 610, 611, 678], "ζ = 3/4*": [50, 62, 84, 85, 101, 114, 119, 130, 136, 174, 209, 241, 265, 294, 301, 314, 323, 354, 458, 481, 554, 609, 620, 662], "ζ = 1": [54, 67, 73, 88, 99, 119, 128, 130, 131, 164, 208, 241, 262, 293, 303, 318, 320, 355, 459, 490, 552, 609, 624, 652]}, "(0, 0, ζ)": {"ζ = 0": [-33, 0, 0, 0, 101, 116, 126, 138, 169, 214, 221, 242, 289, 290, 290, 297, 320, 352, 448, 482, 560, 598, 617, 690], "ζ = 1/8*": [-9, 21, 28, 38, 96, 114, 128, 135, 167, 214, 217, 243, 287, 287, 293, 299, 319, 353, 447, 480, 560, 599, 616, 692], "ζ = 1/4*": [36, 53, 54, 75, 86, 109, 129, 129, 162, 207, 215, 245, 281, 288, 297, 304, 318, 356, 443, 477, 560, 602, 614, 697], "ζ = 3/8*": [51, 75, 75, 80, 105, 105, 121, 127, 152, 196, 216, 247, 274, 291, 298, 309, 317, 360, 439, 477, 561, 603, 610, 701], "ζ = 1/2": [58, 73, 84, 88, 106, 106, 125, 133, 139, 190, 217, 247, 271, 293, 297, 311, 317, 361, 437, 478, 561, 603, 609, 703]}}, "density_of_states": {"bin_width_cm-1": 40, "percent_of_modes": [1, 9, 16, 11, 3, 6, 7, 14, 5, 1, 2, 4, 2, 0, 5, 8, 2, 1], "percent_imaginary": "<0.1"}, "mean_frequency_cm-1": null, "zero_point_energy_meV_per_atom": null, "vibrational_entropy_J_per_K_mol_atoms": null, "isochoric_heat_capacity_J_per_K_mol_atoms": null}, "structure": {"cell": {"a": 6.433, "b": 7.43, "c": 4.774, "beta": 102.79}, "sites": [["Ba", "2a", 0, 0, 0], ["Cr", "2d", 0, 0.5, 0.5], ["F", "4i", 0.2289, 0, 0.577], ["F", "8j", 0.0949, 0.3299, 0.7697]], "relaxed_in": "r²SCAN+U (U = 1 eV on Cr)", "starting_structure": "a measured one from the Crystallography Open Database"}, "ground_state": {"method": "r²SCAN+U", "program": "our DFT code", "energy_above_hull_meV_per_atom": 0, "magnetic_order": "ferromagnetic", "kind_of_order_is_decided_in_this_method": false}, "notes_on_the_results": {"notes": ["There are imaginary modes at 1 of the 9 wavevectors that were calculated. The lowest calculated mode is 33i cm⁻¹ at Γ. It has 100% of its kinetic energy on F. F moves furthest. So the crystal would distort at 0 K, unless zero-point motion prevents it. Heat can make such a structure stable, which harmonic phonons can't show.", "The sums over the modes don't count as values, since they need every mode to be real. With every imaginary mode taken as a real one of the same size, the sums over the zone give a mean frequency of 282 cm⁻¹, a zero-point energy of 52.4 meV per atom, and at 298 K an entropy of 26.1 and a heat capacity of 20.7 J/(K·mol of atoms). The lowest gap in the spectrum runs from 223 to 235 cm⁻¹.", "The forces are those of its calculated ferromagnetic order at 0 K.", "Its d or f orbitals are ordered, and how its modes split depends on which of their states the search found.", "The remaining notes are on the crystal's structure and ground state.", "The crystal's relaxation began in space group R-3m with 8 atoms in the primitive cell, and didn't keep that symmetry.", "Learned potentials relaxed some other structures of this formula and put them higher, and DFT didn't calculate them, so one may still be lower.", "The magnetic order is undecided, since the lowest states are too close to rank with confidence.", "The gap depends on the order: in r²SCAN+U and on the same k-points, another state, with opposed spins and no net moment, has a gap that is 0.10 eV wider."]}, "run_times": {"this_property": ["Our DFT code, r²SCAN+U single point (8 atoms, 288 k-points, spin-polarised): 31 s on 4 vCPUs (AMD EPYC).", "Our DFT code, r²SCAN+U single point, 94 runs (spin-polarised): from 18 s (8 atoms, 288 k-points) to 1.8 min (32 atoms, 72 k-points) on 16 vCPUs, summing to 80 min.", "Our DFT code, PBEsol+U single point, 5 runs (8 atoms, spin-polarised): from 6 s (48 k-points, light settings) to 14 s (384 k-points) on 4 vCPUs (AMD EPYC), summing to 43 s.", "Our DFT code, PBEsol+U search for the lowest filling of the orbitals, 2 runs (8 atoms, 3×3×3 k-mesh, spin-polarised, light settings): 4 to 20 s each on 4 vCPUs (AMD EPYC).", "Our DFT code, PBEsol+U relaxation, 2 runs (8 atoms, spin-polarised): 11 s (360 k-points, 2 steps) and 16 s (160 k-points, 8 steps) on 16 vCPUs (AMD EPYC).", "Our DFT code, PBEsol+U single point with band energies (8 atoms, 360 k-points, bands at 324 k-points, spin-polarised): 19 s on 16 vCPUs (AMD EPYC).", "Our DFT code, PBEsol+U single point with band energies (8 atoms, 360 k-points, bands at 5 k-points, spin-polarised): 11 s on 4 vCPUs (AMD EPYC).", "Our DFT code, PBEsol+U DFPT permittivity and Born charges with their ground state (8 atoms, 240 k-points, 960-point k-mesh for the field's response in a reduced basis, 1,600-point k-mesh for the sum of the electric susceptibility, spin-polarised): 4.0 min on 16 vCPUs (AMD EPYC).", "phonopy, phonon spectrum and thermal properties from given force constants (8 atoms): 7 s on 4 vCPUs (AMD EPYC).", "phonopy, phonon density of states from given force constants (8 atoms): 4 s on 4 vCPUs (AMD EPYC).", "phonopy, phonon dispersion from given force constants (8 atoms): 3 s on 4 vCPUs (AMD EPYC).", "Together these used 23 vCPU-hours."]}}